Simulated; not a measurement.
{"formula": "TiV2C", "space_group": "Cmcm", "property": "surface energy and work function", "of": {"face": "(0 0 1)", "terminations": ["half a plane of V, with V at 0.77 Å beneath it as cut", "half a plane of V, with TiC at 1.32 Å beneath it as cut"]}, "method": {"name": "r²SCAN on a slab", "program": "dft", "known_error": "In our r²SCAN tests, work functions were 0.2 eV too low on average and up to 0.7 (37 faces of 16 crystals), and five elements' mean surface energies within 21% of measurement; compounds' are untested."}, "notes": ["The surface stress is rough: in our test on one face of a metal, it went from 0.8 to 1.9 N/m with the mesh and the thickness.", "The cut leaves half of one plane on each side, and a face that ends in a whole plane can have very different values.", "The slab's two sides differ, so its energy and stress are their means, and any pair of numbers is in the order of the terminations.", "The slab is bare and stoichiometric. A learned potential (PET-OMat) chose its cut and starting positions, from which r²SCAN relaxed it, with its middle held. A reconstruction may have been missed, and no other thickness was tried."], "structure": {"cell": {"a": 3.068, "b": 8.719, "c": 6.847}, "sites": [["Ti", "4c", 0, 0.0519, 0.25], ["V", "8f", 0, 0.3477, 0.0565], ["C", "4c", 0, 0.7631, 0.25]], "relaxed_in": "r²SCAN", "starting_structure": "a calculated one from the Alexandria database", "slab": {"atoms": 32, "thickness_A": 13.7, "surface_cell": {"a": 3.07, "b": 8.72, "gamma": 90.0}}}, "values": {"mean_surface_energy_J_per_m2": 3.04, "work_function_eV": [3.98, 3.86], "mean_tensile_surface_stress_averaged_over_directions_N_per_m": 3.7, "outer_atoms_move_out_from_slab_middle_A": [{"V": -0.16}, {"V": -0.13}]}, "ground_state": {"method": "r²SCAN", "program": "dft", "energy_above_hull_meV_per_atom": 85, "magnetic_order": "none"}, "notes_on_the_results": {"notes": ["The cut breaks 33.6 Ti–V (2.70 to 2.90 Å), 18.7 V–C (2.16 to 2.31 Å) and 15.0 V–V (2.42 to 2.77 Å) bonds per nm², for the two new faces together.", "Another cut of this face gives 2.87 J/m², as the mean of its two sides."]}, "run_times": {"this_property": ["The learned potential PET-OMat, first guess at the structure, which DFT may not use (8 atoms): 10 s on 4 vCPUs (Intel Xeon).", "The learned potential PET-OMat, screening and relaxations of candidate slabs, 3 runs (at most 112 atoms): from 30 s (1 face) to 3.1 min (13 faces) on 16 vCPUs, summing to 4.2 min.", "r²SCAN relaxation in a fixed cell, 4 runs (cell with vacuum): from 19 s (16 atoms, 144 k-points, 7 steps) to 1.7 min (32 atoms, 60 k-points, 6 steps) on 16 vCPUs, summing to 3.9 min.", "r²SCAN single point, 4 runs: from 49 s (8 atoms, 3,240 k-points) to 3.0 min (56 atoms, 56 k-points, cell with vacuum) on 4 vCPUs (Intel Xeon), summing to 8.3 min.", "r²SCAN single point (8 atoms, 2,408 k-points): 4 s on one H100 GPU.", "r²SCAN single point, 3 runs: from 18 s (16 atoms, 324 k-points, cell with vacuum) to 62 s (32 atoms, 126 k-points, cell with vacuum) on 16 vCPUs, summing to 1.8 min.", "Together these used 3.2 vCPU-hours and 4 s of an H100.", "These runs were for 4 cuts of its faces together."]}}